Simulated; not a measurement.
{"material": "amorphous Si₉₅H₅ at 2.219 g/cm³", "family": "covalent amorphous films", "design": {"base": "Si", "second": "H", "second_percent": 5, "third": null, "third_percent": 0, "fourth": null, "fourth_percent": 0, "packing": 96}, "nominal_atomic_percent": {"H": 5.0, "Si": 95.0}, "method": "One cell of this glass, which learned potentials quenched from the melt and DFT then relaxed. One cell's values scatter about the glass's. Springs hindered gas molecules from forming while it was hot, and where there is Si they also hinder any O from bonding to C or H. The density is an input. So fast a quench leaves far more dangling bonds than a real film has, and the composition may really crystallise or unmix. VASP then calculated the cells in r²SCAN+rVV10 at one k-point, without spin. A cell counts as relaxed if no force is over 0.15 eV/Å. A learned potential proposes how the ions follow a strain or a field, and directions in which it slides are pinned. That can leave one cell's modulus a fifth too high. The moduli are Voigt's averages, an upper bound. Neighbours are counted within 0.4 Å of the sum of their covalent radii but not across four-membered rings, and their means are over the atoms other than hydrogen. The mean bond length averages each kind of bond's median, and leaves out bonds to hydrogen. The formation energy is from the elements' crystals and molecules, whose runs had their own cutoff and k-meshes, with no correction. The electrons' responses are plain r²SCAN's. The spectrum is of independent electrons on a finer mesh, with the empty bands raised by HSE06's shift. The index is at 633 nm, from ε∞ in a finite field, with that spectrum's dispersion. A defect's absorption can pull a cell's index below √ε∞.", "check_against_measurements": {"summary": "Against measurements on deposited films, at their measured densities, this method's mean error, and its root-mean-square error in a change, were: Young's modulus 15% high and 31% (9 cases, and 4 with no value); index 31% high and 76% (10 cases, and 7 with no value); dielectric constant κ 4% low and 23% (13 cases, and 1 with no value). Over amorphous materials of all sorts, they were 1% high and 2% for 50 bond lengths, and 1% high and 13% for 53 coordination numbers. The index did no better than predicting no change. No formation energy or thermal conductivity was compared.", "properties": {"Young's modulus": {"bar": "missed, with an error in a change of 31%, against a bar of 22% and 143% for predicting no change", "least_change_taken_as_resolved": "37%"}, "dielectric constant κ": {"bar": "missed, with an error in a change of 23%, against a bar of 15% and 40% for predicting no change", "least_change_taken_as_resolved": "27%"}, "mean bond length": {"bar": "missed, with an error in a change of 2.7% among films, against a bar of 2% and 22% for predicting no change", "least_change_taken_as_resolved": "4%"}, "mean coordination number": {"bar": "missed, with an error in a change of 13% (15% among films), against a bar of 10% and 69% for predicting no change", "least_change_taken_as_resolved": "17%"}}, "failed": {"refractive index": "an error in a change of 76%, against a bar of 3.5% and 18% for predicting no change"}}, "atoms_in_the_cell": {"H": 6, "Si": 99}, "density_g_per_cm3": 2.219, "youngs_modulus_gpa": 110.138, "mean_coordination": 3.98, "mean_bond_length_angstrom": 2.358, "formation_energy_ev_per_atom": 0.238, "pressure_gpa": -0.269, "static_dielectric_constant": 14.62, "refractive_index": 4.222, "bulk_modulus_gpa": 66.668, "shear_modulus_gpa": 44.966, "electronic_dielectric_constant": 13.921, "hse06_gap_between_levels_at_gamma_ev": 0.672, "failures": [], "structure_from_the_learned_potential": {"cubic_cell_side_angstrom": 12.776, "positions_angstrom": {"H": [[12.338, 8.965, 6.66], [12.125, 9.763, 9.929], [9.879, 10.383, 10.145], [10.27, 5.009, 7.424], [12.718, 6.541, 8.593], [1.284, 6.027, 10.53]], "Si": [[9.6, 11.731, 9.564], [3.641, 10.219, 11.59], [4.204, 0.513, 6.469], [10.54, 6.394, 4.672], [1.663, 10.843, 5.394], [11.065, 9.067, 0.107], [1.539, 3.353, 1.831], [8.468, 0.773, 1.555], [0.429, 4.688, 6.146], [8.59, 4.439, 2.296], [11.138, 2.228, 8.334], [10.833, 10.62, 3.862], [5.48, 3.202, 8.667], [7.088, 5.793, 12.249], [2.956, 11.257, 2.338], [10.854, 4.68, 6.095], [4.626, 7.394, 7.111], [6.809, 6.756, 8.121], [3.134, 5.191, 1.559], [5.328, 6.251, 1.081], [7.466, 0.311, 3.569], [5.695, 6.579, 3.394], [5.964, 9.193, 11.159], [3.762, 3.791, 7.261], [11.047, 11.674, 6.053], [2.234, 7.066, 11.049], [0.551, 12.552, 10.048], [7.753, 5.667, 4.115], [10.676, 1.396, 1.5], [5.892, 10.288, 1.558], [8.044, 1.073, 7.32], [1.178, 12.325, 3.444], [8.736, 7.673, 5.08], [7.576, 9.778, 0.06], [3.445, 9.074, 3.293], [1.516, 6.317, 4.781], [6.739, 3.496, 12.017], [4.591, 3.815, 5.097], [11.735, 12.18, 2.351], [7.992, 0.064, 10.801], [3.187, 5.822, 8.176], [12.4, 6.601, 3.359], [2.463, 9.167, 9.852], [4.208, 12.561, 11.641], [4.118, 1.672, 4.345], [6.992, 10.786, 3.598], [8.875, 9.374, 3.442], [1.529, 8.681, 4.508], [4.751, 12.313, 1.18], [3.062, 1.86, 11.279], [1.133, 2.102, 12.663], [6.916, 3.995, 5.516], [0.866, 2.379, 5.737], [6.161, 6.96, 10.423], [2.242, 7.251, 0.633], [1.897, 10.65, 0.369], [5.0, 8.227, 4.873], [8.768, 11.833, 12.752], [10.609, 1.934, 11.896], [5.863, 12.46, 9.975], [4.109, 5.807, 10.366], [4.689, 3.54, 10.855], [12.339, 4.719, 1.995], [8.062, 1.955, 5.186], [9.069, 11.754, 7.327], [1.715, 1.673, 9.397], [11.172, 0.58, 10.006], [12.251, 3.544, 11.595], [7.085, 2.706, 1.412], [5.903, 10.225, 5.54], [11.207, 11.398, 0.167], [10.272, 2.685, 4.984], [12.759, 10.368, 6.971], [11.628, 1.246, 6.188], [11.487, 5.525, 12.72], [3.58, 5.518, 3.835], [1.861, 1.823, 3.698], [0.548, 8.854, 1.029], [5.85, 1.007, 8.062], [0.128, 3.436, 9.364], [7.268, 4.433, 7.817], [8.89, 2.863, 8.626], [10.619, 3.341, 2.766], [12.42, 7.544, 11.865], [0.533, 12.449, 12.36], [0.524, 10.373, 9.247], [8.645, 8.045, 7.411], [5.588, 1.252, 2.578], [4.06, 9.462, 8.14], [0.869, 5.402, 8.293], [6.01, 10.315, 9.136], [2.507, 1.853, 7.27], [4.333, 8.406, 1.201], [3.803, 11.023, 6.346], [7.466, 10.056, 7.301], [8.487, 2.355, 10.906], [9.147, 6.036, 0.63], [9.108, 8.367, 1.23], [12.438, 8.937, 3.167]]}}, "structure_relaxed_by_dft": {"cubic_cell_side_angstrom": 12.776, "positions_angstrom": {"H": [[12.339, 8.938, 6.636], [12.129, 9.809, 9.96], [9.863, 10.38, 10.16], [10.231, 5.019, 7.414], [12.686, 6.54, 8.599], [1.256, 6.016, 10.591]], "Si": [[9.61, 11.733, 9.572], [3.62, 10.238, 11.556], [4.203, 0.516, 6.461], [10.477, 6.366, 4.648], [1.654, 10.863, 5.397], [10.985, 9.087, 0.1], [1.58, 3.368, 1.817], [8.475, 0.758, 1.59], [0.416, 4.702, 6.137], [8.604, 4.431, 2.294], [11.145, 2.211, 8.335], [10.833, 10.606, 3.863], [5.476, 3.198, 8.672], [7.103, 5.786, 12.242], [2.976, 11.252, 2.329], [10.838, 4.667, 6.1], [4.636, 7.386, 7.12], [6.797, 6.758, 8.115], [3.153, 5.228, 1.557], [5.373, 6.26, 1.111], [7.453, 0.296, 3.593], [5.732, 6.589, 3.425], [5.947, 9.17, 11.166], [3.773, 3.801, 7.254], [11.046, 11.661, 6.057], [2.251, 7.048, 11.046], [0.589, 12.553, 10.019], [7.795, 5.655, 4.145], [10.685, 1.386, 1.498], [5.889, 10.309, 1.532], [8.045, 1.069, 7.338], [1.197, 12.329, 3.435], [8.728, 7.697, 5.137], [7.577, 9.757, 0.046], [3.492, 9.062, 3.305], [1.478, 6.346, 4.773], [6.744, 3.483, 12.018], [4.601, 3.836, 5.087], [11.727, 12.179, 2.358], [7.986, 0.059, 10.811], [3.176, 5.82, 8.173], [12.363, 6.601, 3.344], [2.462, 9.148, 9.835], [4.201, 12.568, 11.613], [4.128, 1.68, 4.349], [6.963, 10.782, 3.612], [8.849, 9.371, 3.474], [1.533, 8.719, 4.457], [4.752, 12.342, 1.16], [3.059, 1.858, 11.269], [1.131, 2.096, 12.661], [6.925, 3.988, 5.532], [0.854, 2.392, 5.725], [6.16, 6.939, 10.415], [2.272, 7.287, 0.602], [1.905, 10.625, 0.36], [5.043, 8.22, 4.903], [8.746, 11.829, 12.775], [10.621, 1.926, 11.896], [5.867, 12.45, 9.969], [4.111, 5.793, 10.36], [4.692, 3.534, 10.863], [12.353, 4.726, 1.967], [8.054, 1.943, 5.198], [9.067, 11.752, 7.333], [1.727, 1.695, 9.375], [11.199, 0.564, 10.019], [12.25, 3.545, 11.591], [7.1, 2.691, 1.411], [5.905, 10.234, 5.574], [11.2, 11.419, 0.173], [10.268, 2.672, 4.983], [12.749, 10.347, 6.964], [11.636, 1.233, 6.192], [11.485, 5.537, 12.69], [3.575, 5.549, 3.839], [1.868, 1.843, 3.7], [0.51, 8.83, 0.968], [5.848, 1.004, 8.056], [0.132, 3.439, 9.352], [7.268, 4.439, 7.839], [8.898, 2.859, 8.636], [10.642, 3.329, 2.758], [12.32, 7.611, 11.784], [0.543, 12.44, 12.336], [0.533, 10.368, 9.232], [8.688, 8.019, 7.496], [5.584, 1.269, 2.582], [4.063, 9.468, 8.141], [0.856, 5.415, 8.296], [6.026, 10.295, 9.14], [2.51, 1.868, 7.246], [4.343, 8.395, 1.228], [3.806, 11.03, 6.352], [7.489, 10.036, 7.31], [8.493, 2.345, 10.914], [9.158, 6.026, 0.628], [9.084, 8.359, 1.279], [12.433, 8.936, 3.127]]}}, "run_times": ["melt and quenches on learned NEPs in LAMMPS, and an anneal on PET-MAD-S 1.6, 6 runs (101 to 106 atoms): 5,113 to 5,543 s each on 4 vCPUs (AMD EPYC).", "r²SCAN+rVV10 relaxation in VASP, 6 runs (101 to 106 atoms): 235 to 484 s each on 16 vCPUs (AMD EPYC).", "r²SCAN response to a field in VASP, 3 runs (101 to 106 atoms): 1,505 to 1,622 s each on 16 vCPUs (AMD EPYC).", "r²SCAN+rVV10 force constants in VASP, 3 runs (101 to 106 atoms): 418 to 585 s each on 16 vCPUs (AMD EPYC).", "r²SCAN+rVV10 elastic constants in VASP, 6 runs (101 to 106 atoms): 515 to 1,047 s each on 16 vCPUs (AMD EPYC).", "HSE06 levels in VASP, 4 runs (101 to 106 atoms): 76 to 263 s each on 16 vCPUs (AMD EPYC, Intel Xeon).", "r²SCAN optical spectrum in VASP, 4 runs (101 to 106 atoms): 217 to 575 s each on 16 vCPUs (AMD EPYC, Intel Xeon).", "r²SCAN response to a field in VASP, with no result: 60 s on 16 vCPUs (AMD EPYC)."]}